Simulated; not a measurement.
{"material": "Mo(110) on Y₂SiO₅(−111) (X2 oxyorthosilicate structure)", "family": "metal films on oxides and halides", "design": {"metal": "Mo(110)", "substrate": "Y2SiO5(-111)"}, "interface": "Mo(110) on Y₂SiO₅(−111) (X2 oxyorthosilicate structure)", "metal_structure": "bcc", "model": "A clean film on a clean face, at 0 K. It is strained to a common cell with at least six of its atoms to a layer, and never to a smaller one or a multiple of that, even where the two lattices match, so it usually meets the face at many different sites. The work of adhesion is the work to part them, or twice the metal's surface energy if that is less. The contact angle follows from it by the Young–Dupré equation.", "method": "r²SCAN+rVV10 with PAW at 450 eV, in the DFT code. The learned potential PET-MAD searched for the face's reconstruction and the film's placing, and DFT relaxed the lowest that it found, with the ceramic's lower half held and the film's outer layers rigid. There is no dipole correction. Each material's crystal and surface energy, and an insulator's band edges, were calculated once beforehand, and aren't among this design's timed runs.", "check_against_measurements": {"summary": "The work of adhesion was compared with published wetting, mostly read at second hand (Harding 1970, Ogino 1973, Li 1992, Gladkikh 2015, and others). Nearly all is of liquid drops, whose works were divided by 0.78, the median ratio of the liquids' measured tensions to the calculated surface energies. On 46 pairs, changes were 0.73 J/m² off, against 0.84 for predicting none, but changes of substrate alone were no better than predicting none, and Fe, Co and Ni on silica came out about 1 J/m² too low. So the least change is supported only for a change of metal. A single contact angle, fitted to all pairs, does better, at 0.60. Pairs that reacted in the laboratory were left out, though some are allowed here, such as Ti on MgO. The angle was not scored, and the height and the barrier are unchecked. Three pairs that were found later, on Y₂O₃ and BaTiO₃, were missed by 0.4 to 0.6 J/m², and leave those figures nearly as they are. Only 16 of the listed crystals were compared, so the rest are unchecked, as are films of Sb, Bi and compounds.", "properties": {"work of adhesion": {"bar": "missed, with an error in a change of 0.73 J/m² where at most 0.45 was allowed, and 73% of signs right where 80% were needed", "least_change_taken_as_resolved": "0.8 J/m²"}}, "failed": {"a work of adhesion's change between two substrates": "an error in a change of 0.68 J/m², against a bar of 0.45 and 0.60 for predicting no change"}}, "work_of_adhesion_J_per_m2": 1.45, "work_to_part_J_per_m2": 1.45, "work_to_part_before_sides_relax_J_per_m2": 2.48, "work_to_part_by_PET_MAD_J_per_m2": 1.01, "given_back_as_sides_relax_J_per_m2": {"film": 0.16, "ceramic": 0.87}, "contact_angle_degrees": 125, "metal_surface_energy_J_per_m2": 3.37, "ceramic_surface_energy_mean_of_both_faces_J_per_m2": 1.4, "first_layer_above_highest_ceramic_atom_angstrom": 1.47, "first_layer_to_nearest_ceramic_atom": {"Mo–O": {"least_angstrom": 2.17, "mean_angstrom": 2.77, "film_atoms": 11, "film_atoms_near_the_least": 6, "near_means_within_angstrom": 0.35}, "Mo–Y": {"least_angstrom": 2.74, "mean_angstrom": 3.55, "film_atoms": 11, "film_atoms_near_the_least": 1, "near_means_within_angstrom": 0.35}, "Mo–Si": {"least_angstrom": 3.17, "mean_angstrom": 4.31, "film_atoms": 11, "film_atoms_near_the_least": 3, "near_means_within_angstrom": 0.35}}, "in_the_top_angstrom_of_a_cell_of_the_bare_face": "4 O and 2 Y", "area_angstrom2": 75.7, "film_principal_strains": [0.0262, -0.0398], "angle_as_laid_between_film_shortest_in_plane_bond_and_face_shortest_repeat_degrees": 38.9, "k_mesh": [3, 3, 1], "electron_barrier_with_HSE06_edges_eV": 2.41, "ceramic_HSE06_gap_on_its_mesh_eV": 6.59, "barrier_range_over_the_middle_atoms_eV": 0.63, "barrier_definition": "The bulk's HSE06 conduction edge, lined up on the electrostatic potential at the slab's middle atoms, less the slab's r²SCAN+rVV10 Fermi level. The range is the span of those atoms' line-ups. That span is between single sites of a thin, relaxed slab, and isn't the mean's error. In 173 test designs the innermost atoms alone moved the mean by at most about 0.25 eV.", "bulk_HSE06_and_r2SCAN_edges_seconds_on_16_CPUs": 223, "crystals": ["Y₂SiO₅ is indexed in C2/c, with a = 14.403 Å, b = 6.693 Å, c = 10.373 Å, β = 122.2°, as DFT relaxed it. It started from the Crystallography Open Database's entry 1542007, which PET-MAD relaxed first."], "structure_relaxed_by_PET_MAD": {"cell_angstrom": [[0.085, 7.94, 0.0], [-9.538, 0.0, 0.0], [0.0, 0.0, 30.242]], "elements": ["O", "O", "Y", "O", "O", "Y", "O", "Si", "O", "Y", "Y", "O", "O", "O", "Si", "O", "O", "Si", "O", "O", "O", "Y", "Y", "O", "Si", "O", "Y", "O", "O", "Y", "O", "O", "O", "O", "Y", "O", "O", "Y", "O", "Si", "O", "Y", "Y", "O", "O", "O", "Si", "O", "O", "Si", "O", "O", "O", "Y", "Y", "O", "Si", "O", "Y", "O", "O", "Y", "O", "O", "Mo", "Mo", "Mo", "Mo", "Mo", "Mo", "Mo", "Mo", "Mo", "Mo", "Mo", "Mo", "Mo", "Mo", "Mo", "Mo", "Mo", "Mo", "Mo", "Mo", "Mo", "Mo", "Mo", "Mo", "Mo", "Mo", "Mo", "Mo", "Mo", "Mo", "Mo", "Mo", "Mo", "Mo", "Mo", "Mo", "Mo", "Mo", "Mo", "Mo", "Mo", "Mo", "Mo", "Mo"], "positions_angstrom": [[-7.999, 5.93, 5.5], [-3.49, 0.671, 5.676], [-0.515, 5.414, 5.823], [-5.55, 6.91, 6.27], [-6.074, 1.439, 6.547], [-7.879, 0.114, 6.346], [-2.186, 4.026, 6.318], [-4.835, 0.364, 6.511], [-0.557, 7.296, 6.732], [-6.557, 5.156, 7.059], [-1.949, 1.122, 7.151], [-9.173, 1.95, 7.126], [-9.205, 4.611, 7.642], [-4.619, 4.204, 7.642], [-2.986, 4.218, 7.715], [-4.214, 0.438, 8.06], [-7.638, 6.921, 8.176], [-8.74, 3.122, 8.179], [-7.147, 3.366, 8.405], [-2.71, 2.829, 8.592], [-2.463, 5.534, 8.537], [-0.366, 6.321, 9.042], [-5.153, 2.339, 9.008], [-1.608, 0.215, 9.237], [-7.025, 7.272, 9.664], [-9.395, 2.911, 9.652], [-3.55, 7.168, 9.814], [-5.685, 6.387, 9.869], [-6.86, 0.904, 9.85], [-1.734, 2.018, 10.497], [-8.217, 6.623, 10.564], [-3.86, 1.212, 10.728], [-5.629, 3.355, 11.015], [-1.282, 5.8, 11.119], [-7.754, 2.474, 11.15], [-2.617, 3.593, 11.898], [-3.821, 6.006, 11.824], [-5.95, 5.303, 11.9], [-0.044, 1.338, 11.916], [-2.458, 5.182, 12.071], [-7.913, 4.264, 12.432], [-4.324, 2.192, 12.646], [-9.151, 6.055, 12.628], [-7.079, 6.978, 13.494], [-6.688, 1.716, 13.047], [-2.333, 1.045, 13.192], [-0.728, 1.222, 13.375], [-1.915, 5.558, 13.589], [-5.486, 4.258, 13.861], [-6.441, 0.413, 14.012], [-4.828, 0.281, 14.05], [-0.28, 7.728, 14.06], [-0.216, 2.443, 14.312], [-7.595, 3.331, 14.617], [-2.831, 7.376, 14.763], [-8.99, 5.09, 14.754], [-4.548, 4.091, 15.19], [-7.178, 0.898, 15.397], [-1.434, 4.026, 15.218], [-3.413, 3.036, 14.738], [-3.781, 5.436, 15.715], [-8.479, 7.039, 15.644], [-5.658, 3.477, 16.248], [-1.514, 7.663, 16.626], [-9.899, 8.872, 18.033], [-11.603, 11.087, 18.195], [-7.429, 9.52, 17.931], [-8.99, 11.75, 18.082], [-10.629, 13.988, 18.04], [-12.563, 8.246, 18.085], [-4.614, 10.36, 18.0], [-6.463, 12.447, 17.981], [-8.103, 6.619, 18.353], [-3.681, 13.277, 17.96], [-5.526, 7.435, 18.12], [-10.348, 7.454, 20.265], [-12.063, 9.608, 20.266], [-7.733, 8.21, 20.273], [-9.422, 10.33, 20.263], [-11.163, 12.503, 20.269], [-3.389, 6.718, 20.227], [-5.143, 8.899, 20.215], [-6.819, 11.054, 20.178], [-8.533, 13.191, 20.329], [-4.247, 11.782, 20.214], [-5.867, 13.919, 20.26], [-9.886, 8.886, 22.52], [-11.597, 11.052, 22.52], [-7.278, 9.608, 22.52], [-8.988, 11.774, 22.52], [-10.7, 13.939, 22.52], [-12.495, 8.164, 22.52], [-4.669, 10.33, 22.52], [-6.38, 12.496, 22.52], [-8.176, 6.721, 22.52], [-3.771, 13.217, 22.52], [-5.567, 7.442, 22.52], [-10.336, 7.442, 24.742], [-12.046, 9.608, 24.742], [-7.727, 8.164, 24.742], [-9.438, 10.33, 24.742], [-11.148, 12.496, 24.742], [-3.407, 6.721, 24.742], [-5.118, 8.886, 24.742], [-6.829, 11.052, 24.742], [-8.54, 13.217, 24.742], [-4.22, 11.774, 24.742], [-5.931, 13.939, 24.742]]}, "structure_relaxed_by_DFT": {"cell_angstrom": [[0.085, 7.94, 0.0], [-9.538, 0.0, 0.0], [0.0, 0.0, 30.242]], "elements": ["O", "O", "Y", "O", "O", "Y", "O", "Si", "O", "Y", "Y", "O", "O", "O", "Si", "O", "O", "Si", "O", "O", "O", "Y", "Y", "O", "Si", "O", "Y", "O", "O", "Y", "O", "O", "O", "O", "Y", "O", "O", "Y", "O", "Si", "O", "Y", "Y", "O", "O", "O", "Si", "O", "O", "Si", "O", "O", "O", "Y", "Y", "O", "Si", "O", "Y", "O", "O", "Y", "O", "O", "Mo", "Mo", "Mo", "Mo", "Mo", "Mo", "Mo", "Mo", "Mo", "Mo", "Mo", "Mo", "Mo", "Mo", "Mo", "Mo", "Mo", "Mo", "Mo", "Mo", "Mo", "Mo", "Mo", "Mo", "Mo", "Mo", "Mo", "Mo", "Mo", "Mo", "Mo", "Mo", "Mo", "Mo", "Mo", "Mo", "Mo", "Mo", "Mo", "Mo", "Mo", "Mo", "Mo", "Mo"], "positions_angstrom": [[-7.999, 5.93, 5.5], [-3.49, 0.671, 5.676], [-0.515, 5.414, 5.823], [-5.55, 6.91, 6.27], [-6.074, 1.439, 6.547], [-7.879, 0.114, 6.346], [-2.186, 4.026, 6.318], [-4.835, 0.364, 6.511], [-0.557, 7.296, 6.732], [-6.557, 5.156, 7.059], [-1.949, 1.122, 7.151], [-9.173, 1.95, 7.126], [-9.205, 4.611, 7.642], [-4.619, 4.204, 7.642], [-2.986, 4.218, 7.715], [-4.214, 0.438, 8.06], [-7.638, 6.921, 8.176], [-8.74, 3.122, 8.179], [-7.147, 3.366, 8.405], [-2.71, 2.829, 8.592], [-2.463, 5.534, 8.537], [-0.366, 6.321, 9.042], [-5.153, 2.339, 9.008], [-1.608, 0.215, 9.237], [-7.025, 7.272, 9.664], [-9.395, 2.911, 9.652], [-3.55, 7.168, 9.814], [-5.685, 6.387, 9.869], [-6.86, 0.904, 9.85], [-1.734, 2.018, 10.497], [-8.217, 6.623, 10.564], [-3.86, 1.212, 10.728], [-5.636, 3.368, 10.983], [-1.281, 5.808, 11.099], [-7.749, 2.486, 11.152], [-2.633, 3.607, 11.85], [-3.821, 6.018, 11.812], [-5.96, 5.315, 11.898], [-0.039, 1.338, 11.893], [-2.458, 5.19, 12.058], [-7.917, 4.275, 12.415], [-4.328, 2.212, 12.64], [-9.155, 6.06, 12.635], [-7.093, 6.989, 13.455], [-6.684, 1.732, 13.016], [-2.342, 1.076, 13.146], [-0.739, 1.234, 13.348], [-1.904, 5.554, 13.567], [-5.495, 4.264, 13.825], [-6.456, 0.422, 13.982], [-4.842, 0.286, 14.018], [-0.323, 7.736, 14.038], [-0.218, 2.46, 14.273], [-7.593, 3.334, 14.609], [-2.839, 7.391, 14.728], [-8.988, 5.099, 14.762], [-4.538, 4.11, 15.145], [-7.214, 0.919, 15.353], [-1.434, 4.027, 15.216], [-3.403, 3.064, 14.668], [-3.783, 5.457, 15.678], [-8.535, 7.081, 15.637], [-5.641, 3.491, 16.21], [-1.497, 7.628, 16.59], [-9.878, 8.864, 18.034], [-11.592, 11.088, 18.17], [-7.353, 9.477, 17.959], [-8.977, 11.739, 18.088], [-10.61, 13.979, 18.06], [-12.521, 8.232, 18.051], [-4.574, 10.33, 17.972], [-6.4, 12.41, 17.993], [-8.04, 6.582, 18.29], [-3.684, 13.26, 17.975], [-5.495, 7.404, 18.094], [-10.308, 7.436, 20.26], [-12.026, 9.591, 20.247], [-7.697, 8.167, 20.262], [-9.384, 10.309, 20.248], [-11.144, 12.494, 20.264], [-3.372, 6.708, 20.221], [-5.092, 8.87, 20.209], [-6.784, 11.016, 20.183], [-8.496, 13.176, 20.303], [-4.21, 11.76, 20.204], [-5.85, 13.898, 20.239], [-9.86, 8.87, 22.474], [-11.57, 11.036, 22.474], [-7.251, 9.592, 22.474], [-8.962, 11.758, 22.474], [-10.673, 13.923, 22.474], [-12.468, 8.148, 22.474], [-4.642, 10.314, 22.474], [-6.353, 12.479, 22.474], [-8.149, 6.705, 22.474], [-3.744, 13.201, 22.474], [-5.54, 7.426, 22.474], [-10.309, 7.426, 24.696], [-12.02, 9.592, 24.696], [-7.7, 8.148, 24.696], [-9.411, 10.314, 24.696], [-11.122, 12.479, 24.696], [-3.38, 6.705, 24.696], [-5.091, 8.87, 24.696], [-6.802, 11.036, 24.696], [-8.513, 13.201, 24.696], [-4.193, 11.758, 24.696], [-5.904, 13.923, 24.696]]}, "notes_on_the_results": {"warnings": ["The ceramic's top, from which the height is taken, is at its highest O, and 0.42 Å above the bare face's. Of the atoms in its outer 1 Å, 3 of 4 O have risen by 0.19 to 0.42 Å and 2 of 2 Y have sunk by 0.11 to 0.22 Å. The rest have kept their heights within 0.1 Å."]}, "run_times": ["search of a film's placings with PET-MAD (108 atoms): 96 s on 16 vCPUs (AMD EPYC).", "r²SCAN+rVV10 relaxation of a slab, 5 runs (44 to 108 atoms): 59 to 1,173 s each on 16 vCPUs (AMD EPYC, Intel Xeon).", "r²SCAN+rVV10 levels of a slab (108 atoms): 59 s on 16 vCPUs (AMD EPYC)."]}